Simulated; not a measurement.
{"formula": "NiGa2O4", "space_group": "Imma", "property": "band gap", "method": {"name": "HSE06, without phonons or spin–orbit coupling", "program": "dft", "known_error": "In our tests on 44 magnetic insulators of 3d metals, HSE06 missed the measured gap, mostly an edge of absorption, by 0.7 eV on average, and was usually too wide."}, "notes": ["Whether the gap is direct is judged in the zone of the magnetic cell, which is twice as large as the crystal's primitive cell and folds its bands.", "Excitations within a partly filled d shell can absorb light far below this gap.", "The remaining notes are on the crystal's structure and ground state.", "r²SCAN+U can choose the wrong magnetic order, or give one to a crystal that really has none."], "caution": "The crystal's structure or ground state is in some doubt; see the notes after the results.", "structure": {"cell": {"a": 5.79, "b": 5.909, "c": 8.256}, "sites": [["Ni", "4c", 0.25, 0.25, 0.25], ["Ga", "4a", 0, 0, 0], ["Ga", "4e", 0, 0.25, 0.6328], ["O", "8h", 0, 0.0066, 0.237], ["O", "8i", 0.2351, 0.25, 0.0005]], "relaxed_in": "r²SCAN+U (U = 2.4 eV on Ni)", "starting_structure": "a calculated one from the Materials Project"}, "values": {"band_gap_eV": 3.12, "gap_type": "direct", "least_direct_gap_eV": 3.12, "sizes_of_the_largest_moments_within_atomic_spheres_μB": {"Ni": 1.7}}, "measured": ["Measured on NiGa2O4 (alloy, Fd-3m): band gap 3.8 eV (film, spectroscopic ellipsometry)."], "ground_state": {"method": "r²SCAN+U", "program": "dft", "energy_above_hull_meV_per_atom": 6, "band_gap_eV": 2.05, "magnetic_order": "antiferromagnetic"}, "notes_on_the_results": {"notes": ["The remaining notes are on the crystal's structure and ground state.", "The crystal lies 6 meV per atom above another structure of this formula, one from OQMD in space group P4_122."]}, "run_times": {"this_property": ["HSE06 single point (28 atoms, 24 k-points, spin-polarised): 3.9 min on 16 vCPUs (AMD EPYC)."]}}